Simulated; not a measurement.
{"property": "adsorption energy", "adsorbate": "SiH3(NiPr2)", "adsorbate_name": "(diisopropylamino)silane", "adsorbate_formula": "C6H17NSi", "surface": "bare NiSi(010), in the setting Pnma, whose b is the shortest axis", "series": ["Adsorption of the monoaminosilanes on bare NiSi(010), in the setting Pnma, whose b is the shortest axis, changing the amino group", "Adsorption of SiH3(NiPr2) on bare silicides and aluminides, changing the compound"], "definition": "The energy of the slab with one adsorbate, less those of the relaxed clean slab and the free adsorbate, so that a negative one means binding. It has no zero-point, thermal or spin–orbit term.", "method": "Plane-wave PAW DFT, with a dipole correction and Gaussian smearing of 0.2 eV, extrapolated to none. r²SCAN+rVV10 relaxed the slabs at a cutoff of 570 eV with a shifted 2×2 mesh, and their energies are single points with a shifted 3×3 mesh. rev-vdW-DF2 and vdW-DF2 each relaxed the lowest structure and its references again, with no search of its own (so a looser form may be lower in it) and with the slab scaled to its own lattice, at 510 eV (570 for vdW-DF2). The free adsorbate is in a box, at Γ with 0.01 eV of smearing, relaxed from a conformer that the learned potential OrbMol chose. The DFT code's cutoffs are the middle of a smooth edge, and its single points have its search for lower electronic states. The slab's runs have no spin.", "slab": "The slab was cut from the bulk crystal, with 5 atomic layers. The lowest 2 are held at the bulk's places. Its cell has 40 Ni and 40 Si, and one adsorbate on one side, which is 0.89 per nm².", "search": "The learned potential PET-MAD with D3 and another learned potential proposed poses from 240 starts and 48 further moves. DFT took a few steps in 10 trials, and went on to relax 4. The search was for the whole molecule, and didn't look for its reactions, whose products may lie much lower. Starts were put in contact, so a barrier may lie between the gas and a structure here.", "known_errors": "This sort of face wasn't checked against measurements. On others r²SCAN+rVV10 mostly bound small adsorbates too strongly, with mean errors of 23% for atoms, radicals and CO on bare metals, 31% for other molecules there and 41% on bare conducting compounds. Against the RPA on its own structures, on Cu, Ru, Mo and TiN, r²SCAN+rVV10 bound molecules more strongly by 0.42 eV on average (44%, in 38 cases), and atoms and radicals by 0.45 eV (12%, in 17). rev-vdW-DF2 did so by 21% and 13%. In 70 random cases, two searches that were at least as thorough as this one differed by over 0.05 eV in five (by up to 1.2 eV, or about 50%), and in a sixth only one of them found a minimum with the molecule whole. So a lower structure is missed in a few per cent or more. In 25 cases, 1.3 to 2 times the area moved the energy by 0.02 eV on average (1%), and 0.19 at most. On ten metallic faces two more held layers moved CO's and O's energies by 0.06 eV on average (2%), and by 0.13 at most.", "notes": ["This five-layer slab takes a (1×2) distortion of up to 0.5 Å, which is calculated and not a measured one, and an adsorbate can change it.", "The energies here count from a higher, metastable form."], "doubts": ["Some of these results are doubtful; see the notes after them."], "adsorption_energy_eV": {"r²SCAN+rVV10": -1.79, "rev-vdW-DF2": -1.47, "vdW-DF2": -0.6}, "agreement": "The 3 functionals agree on the sign. They span 1.19 eV, or 66% of r²SCAN+rVV10's value.", "log10_of_the_desorption_rate_per_s": {"about": "Only an estimate, which takes the binding energy for the barrier. Its prefactor of 1e16 per second is assumed, and could be off by two or three powers of ten. Each 0.1 eV of error in the energy is about another, and r²SCAN+rVV10 mostly binds too strongly, so the true rate is probably higher, and may lie outside the range. A reaction may come first.", "150 °C": {"r²SCAN+rVV10": -5, "range_over_the_functionals": [-5, 9]}, "300 °C": {"r²SCAN+rVV10": 0, "range_over_the_functionals": [0, 11]}}, "in_r²SCAN+rVV10": {"geometry": {"about": "A bond here is a distance within 0.4 Å of the sum of two covalent radii, or 0.3 Å with H.", "binding": "Its Si is bonded to 2 Ni and 1 Si of the surface; 2 of its H are each bonded to 1 Ni of the surface; its N is bonded to 1 Si of the surface.", "bonds_to_the_surface": {"adsorbate Si (which had bonds to 3 H and 1 N) to surface Ni": {"ang": [2.19, 2.31], "bond_index_ICOBI": [0.32, 0.27]}, "adsorbate H (which had bonds to 1 Si) to surface Ni": {"ang": [1.57, 1.6], "bond_index_ICOBI": [0.23, 0.17]}, "adsorbate N (which had bonds to 2 C and 1 Si) to surface Si": {"ang": [2.17], "bond_index_ICOBI": [0.5]}, "adsorbate Si (which had bonds to 3 H and 1 N) to surface Si": {"ang": [2.62], "bond_index_ICOBI": [0.21]}}, "height_of_its_lowest_Si_over_the_outermost_Ni_and_Si_ang": 1.99, "its_most_changed_bonds_free_and_adsorbed_ang": {"Si–H": [[1.485, 1.727], [1.484, 1.653], [1.495, 1.481]], "Si–N": [[1.715, 1.845]], "C–N": [[1.469, 1.521], [1.471, 1.523]]}, "angles_free_and_adsorbed_deg": {"at its bonded N": [[117.0, 118.6, 122.6], [111.0, 114.9, 115.1]]}, "largest_move_in_the_slab_but_for_H_ang": {"Ni": 0.3}, "shortest_distance_to_its_periodic_images_ang": 4.4}, "parts_of_the_energy_eV": {"straining_the_slab": 0.41, "straining_the_adsorbate": 1.99, "between_its_periodic_images_without_the_slab": -0.01, "joining_the_two_in_those_shapes": -4.18}, "rVV10's_term_within_the_whole_eV": -0.75, "bader_charges_e": {"net_on_the_adsorbate's_atoms": -0.12, "at_its_closest_bonds_before_and_after": {"adsorbate H (which had bonds to 1 Si)": [-0.7, -0.47], "surface Ni": [-0.53, -0.51], "adsorbate N (which had bonds to 2 C and 1 Si)": [-1.54, -1.49], "adsorbate Si (which had bonds to 3 H and 1 N)": [2.9, 2.37]}}, "dipole_of_the_free_adsorbate_debye": 1.41, "work_function_clean_and_covered_eV": [4.81, 3.46], "d_band_centre_of_the_clean_site_from_the_fermi_level_eV": {"Ni": -1.97}, "other_relaxed_structures": [{"binding": "Its Si is bonded to 2 Ni and 1 Si of the surface; 2 of its H are each bonded to 1 Ni of the surface; its N is bonded to 1 Si of the surface.", "closest_bonds": ["adsorbate Si (which had bonds to 3 H and 1 N) to surface Ni, 2.20 Å", "adsorbate Si (which had bonds to 3 H and 1 N) to surface Ni, 2.29 Å"], "energy_from_the_same_zero_eV": -1.74}, {"binding": "Its Si is bonded to 2 Ni of the surface; 2 of its H are each bonded to 1 Ni of the surface; its N is bonded to 1 Si of the surface.", "closest_bonds": ["adsorbate Si (which had bonds to 3 H and 1 N) to surface Ni, 2.23 Å", "adsorbate Si (which had bonds to 3 H and 1 N) to surface Ni, 2.27 Å"], "energy_from_the_same_zero_eV": -1.72}, {"binding": "Its Si is bonded to 2 Ni of the surface; 2 of its H are each bonded to 1 Ni of the surface.", "closest_bonds": ["adsorbate Si (which had bonds to 3 H and 1 N) to surface Ni, 2.22 Å", "adsorbate Si (which had bonds to 3 H and 1 N) to surface Ni, 2.26 Å"], "energy_from_the_same_zero_eV": -1.66}], "structure": {"about": "In Å, from the slab's nearest atom, with z along the outward normal.", "cell_ang": [[10.179, 0.0, 0.0], [0.0, 11.095, 0.0], [0.0, 0.0, 28.0]], "adsorbate": ["Si 1.19 -0.18 1.83", "H 0.86 -0.92 3.07", "H 2.71 -0.78 1.61", "H -0.44 0.28 1.48", "C 1.06 3.94 2.68", "C 0.61 2.49 2.62", "C -0.04 2.08 3.94", "N 1.71 1.55 2.16", "C 2.95 1.69 3.04", "C 2.97 0.69 4.20", "C 4.25 1.61 2.28", "H 1.62 4.18 3.58", "H 1.67 4.20 1.81", "H 0.18 4.59 2.66", "H -0.16 2.40 1.84", "H 0.62 2.25 4.79", "H -0.36 1.04 3.94", "H -0.93 2.70 4.09", "H 2.89 2.70 3.46", "H 3.21 -0.32 3.85", "H 2.04 0.65 4.76", "H 3.77 0.99 4.89", "H 4.27 2.30 1.44", "H 5.08 1.88 2.95", "H 4.45 0.59 1.92"], "nearest_atoms_of_the_slab": ["Ni 0.00 0.00 0.00", "Ni 2.48 -0.79 0.03", "Si 1.67 1.62 -0.01", "Ni 5.05 0.07 -0.20", "Si 4.25 4.25 -0.14", "Ni 2.51 5.62 -0.16", "Si -0.91 4.24 -0.16", "Si 4.39 -2.18 -0.22", "Ni -2.53 -0.67 -0.28", "Si -0.81 -2.24 -0.23", "Si 6.77 1.50 -0.22", "Ni 5.16 2.56 -1.56", "Si 1.81 -3.30 -0.14", "Si -1.47 0.91 -1.60", "Ni 0.08 2.59 -1.49", "Si 3.50 0.94 -1.55", "Ni -0.02 6.43 -0.24", "Ni 2.61 3.18 -1.49", "Si 1.00 4.82 -1.61", "Si 0.96 -0.88 -1.83"]}}, "as_the_other_functionals_relaxed_it": {"rev-vdW-DF2": {"lattice_longer_by_percent": 0.9, "binding": "Its Si is bonded to 2 Ni of the surface; 2 of its H are each bonded to 1 Ni of the surface. Within the slab 3 Ni–Si bonds formed.", "bond_from_its_Si_to_Ni_ang": 2.22, "clean_slab's_largest_move_from_r²SCAN+rVV10's_scaled_one_ang": 0.5}, "vdW-DF2": {"lattice_longer_by_percent": 4.0, "binding": "1 of its H is bonded to 1 Ni of the surface.", "bond_from_its_H_to_Ni_ang": 1.83, "clean_slab's_largest_move_from_r²SCAN+rVV10's_scaled_one_ang": 0.5}}, "orbital_levels_from_the_vacuum_eV": {"about": "An empty level within 1.2 eV of the vacuum is left out.", "r²SCAN+rVV10": {"free_adsorbate": {"highest_filled": -5.15}}}, "notes_on_the_results": {"doubts": ["In rev-vdW-DF2 an atom of the slab far from the adsorbate moved by 0.4 Å, so that value may depend on the size of the cell, and compare two forms of the slab."]}, "runs_below": "They are those on the slab with its adsorbate, and any that ran out of memory. The references' had like inputs, and are left out with their warnings. The first steps were stopped after six on purpose, which the DFT code can call a failure.", "run_times": ["relaxations with a learned potential, and not DFT (105 atoms): 42 s on one shared H100.", "search for poses with the learned potential PET-MAD-S 1.6.0 and D3 (105 atoms): 1,537 s on 16 vCPUs (Intel Xeon).", "r²SCAN+rVV10 first steps from several poses in the DFT code, 3 runs (105 atoms): 415 to 2,630 s each on 8 vCPUs (AMD EPYC, Intel Xeon).", "r²SCAN+rVV10 relaxation, 4 runs (105 atoms): 115 to 627 s each on 8 vCPUs (AMD EPYC, Intel Xeon).", "run in the DFT code that needed more memory: 402 s on 8 vCPUs (AMD EPYC).", "r²SCAN+rVV10 single point (105 atoms): 442 s on 16 vCPUs (Intel Xeon).", "r²SCAN+rVV10 single point, 3 runs (105 atoms): 324 to 1,202 s each on 8 vCPUs (AMD EPYC, Intel Xeon).", "rev-vdW-DF2 relaxation (105 atoms): 303 s on 8 vCPUs (AMD EPYC).", "rev-vdW-DF2 single point (105 atoms): 316 s on 8 vCPUs (Intel Xeon).", "vdW-DF2 relaxation (105 atoms): 1,968 s on 8 vCPUs (Intel Xeon).", "vdW-DF2 single point (105 atoms): 184 s on 8 vCPUs (Intel Xeon)."]}